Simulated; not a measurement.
{"formula": "Sr2Pd4In3Ga", "space_group": "P-4m2", "property": "relaxed structure and formation energy", "method": {"name": "r²SCAN", "program": "dft", "known_error": "On alloys and other crystals with few anions or none in our tests, it missed measured formation enthalpies by 0.05 eV per atom and volumes by 1.5% on average. Its competing phases and elements may have used any of our builds. Put on one zero, their energies agreed within 0.13 meV per atom in nine of ten, but about one magnetic run in fifty ended in another state."}, "notes": ["A learned potential took the relaxation's first steps, and DFT finished it. No distortion of lower symmetry was looked for, except any that an order of spins or orbitals brings, so the crystal may be unstable against one.", "The hull is built from a list of measured and predicted phases of these elements, in the same method. Most of those were relaxed by a learned potential and then loosely by DFT, which in a few left the potential's cell as it was.", "In our tests the cohesive energies of 22 transition metals missed by 0.4 eV per atom on average, and a compound carries its elements' errors in proportion.", "The states at the Fermi level are averaged over about 0.1 eV.", "A label such as Pd1 counts that element's sites, in the structure's order.", "Our list of phases has no other structure of this formula, so none was compared."], "structure": {"cell": {"a": 4.726, "c": 10.173}, "sites": [["Sr", "2g", 0, 0.5, 0.2432], ["Pd", "1a", 0, 0, 0], ["Pd", "1b", 0.5, 0.5, 0], ["Pd", "2g", 0, 0.5, 0.6146], ["In", "1c", 0.5, 0.5, 0.5], ["In", "2g", 0, 0.5, 0.8756], ["Ga", "1d", 0, 0, 0.5]], "relaxed_in": "r²SCAN", "before_relaxation": {"source": "a calculated one from the Alexandria database", "space_group": "P-4m2", "cell": {"a": 4.722, "c": 10.463}, "sites": [["Sr", "2g", 0, 0.5, 0.2433], ["Pd", "1a", 0, 0, 0], ["Pd", "1b", 0.5, 0.5, 0], ["Pd", "2g", 0, 0.5, 0.6183], ["In", "1c", 0.5, 0.5, 0.5], ["In", "2g", 0, 0.5, 0.8738], ["Ga", "1d", 0, 0, 0.5]]}}, "values": {"formation_energy_eV_per_atom": -0.675, "energy_above_hull_meV_per_atom": 63, "cohesive_energy_eV_per_atom": 3.68, "band_gap_eV": 0.0, "states_at_fermi_level_per_eV_per_atom": 0.47, "unenhanced_sommerfeld_coefficient_mJ_per_K2_per_mol_of_atoms": 1.11, "density_g_per_cm3": 7.42, "volume_Å3_per_atom": 22.72, "magnetic_order": "none", "dimensions_of_bonding": 3, "is_polar": false, "nearest_neighbours_Å": {"Pd–Ga": 2.63, "Pd–In": 2.63, "Sr–Pd": 3.42}, "neighbours": {"Sr": "9 Pd (4 at 3.42, 4 at 3.64 and 1 at 3.78 Å), 7 In (2 at 3.52, 4 at 3.55 and 1 at 3.74 Å) and 2 Ga at 3.52 Å", "Pd1 and Pd2": "4 In at 2.68 Å, 4 Pd at 3.34 Å and 4 Sr at 3.42 Å", "Pd3": "3 In (2 at 2.63 and 1 at 2.65 Å), 2 Ga at 2.63 Å and 5 Sr (4 at 3.64 and 1 at 3.78 Å)", "In1": "4 Pd at 2.63 Å, 4 Ga at 3.34 Å and 4 Sr at 3.52 Å", "In2": "5 Pd (1 at 2.65 and 4 at 2.68 Å) and 5 Sr (4 at 3.55 and 1 at 3.74 Å)", "Ga": "4 Pd at 2.63 Å, 4 In at 3.34 Å and 4 Sr at 3.52 Å"}, "lowest_mixture_of_other_formulas": [{"formula": "SrPdIn2", "space_group": "Cmcm", "share_of_atoms": 0.4, "formation_energy_eV_per_atom": -0.697, "structure_is_from": "the Materials Project"}, {"formula": "SrPd3Ga2", "space_group": "P6/mmm", "share_of_atoms": 0.3, "formation_energy_eV_per_atom": -0.812, "structure_is_from": "OQMD"}, {"formula": "SrPd3In2", "space_group": "P6mm", "share_of_atoms": 0.3, "formation_energy_eV_per_atom": -0.719, "structure_is_from": "our own calculations"}], "energy_above_that_mixture_meV_per_atom": 63}, "notes_on_the_results": {"notes": ["The formation energy is relative to fcc Sr (ferromagnetic in r²SCAN, unlike the real metal; the moments lower that metal by about 8 meV per Sr atom), fcc Pd (ferromagnetic in r²SCAN, unlike the real metal; the moments lower that metal by about 10 meV per Pd atom), tetragonal In and α-Ga.", "No lower state came from starting with parallel spins."]}, "run_times": {"relaxation_and_ground_state": ["The learned potential PET-MAD, first guess at the structure, which DFT may not use (10 atoms): 17 s on 4 vCPUs (AMD EPYC).", "r²SCAN single point, 5 runs (10 atoms): from 19 s (144 k-points, light settings) to 52 s (384 k-points) on 4 vCPUs (AMD EPYC), summing to 2.3 min.", "r²SCAN relaxation (10 atoms, 192 k-points, 5 steps): 14 s on 16 vCPUs (AMD EPYC).", "r²SCAN single point with band energies (10 atoms, 196 k-points, bands at 121 k-points): 17 s on 16 vCPUs (AMD EPYC).", "Together these used 19 vCPU-minutes."]}}